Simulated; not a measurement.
{"film": "amorphous MgAl₂O₄", "guest": "Sc", "method": "Plane-wave PAW DFT in our DFT code, at Γ, in fixed periodic cells with one added atom of the guest. Many starts were proposed by a learned potential, and r²SCAN found every structure here, with a cutoff of 330 eV, coarse grids and a held total spin. Energies are single points at those structures, with a free spin and the program's search for lower electronic states, in r²SCAN, r²SCAN+rVV10 and PBEsol at 570 eV, and in HSE06 and DD-PBE0 at 510 eV. (The cutoffs are smooth, and the program's warnings quote their upper ends, 10% higher.) Another method may prefer another site, spin or path than r²SCAN's. DD-PBE0 is PBE0 with 1/ε∞ of exact exchange, here 0.36. A full shell with a wide gap was tested for a magnetic state only in r²SCAN. There is no spin–orbit coupling, and no thermal or zero-point term. A cell's highest filled and lowest empty Kohn–Sham levels are given where they lie at the guest, shifted for its images, which can put them outside the gap.", "cells": "The film is modelled by 6 periodic cells, with no surface, which were chosen from 8 for a low energy and a wide gap. First the learned potential PET-MAD-S 1.6 quenched them from the melt at a median rate of about 60 K/ps, with springs to keep hot anions from pairing. r²SCAN, in an earlier build of our DFT code, then aged each by keeping whichever of over 100 local disturbances lowered it, and r²SCAN+rVV10 relaxed it to zero stress. This record uses 2 of them.", "check_against_measurements": "We found no measured energy of solution or charge level to check these against. Ten ions' bonds in silica, two silicate glasses and As₂Se₃ were a mean of 3.7% from those in X-ray absorption, and mostly too long, which missed our mark of 3%. The measured ions have compensating charges nearby, which these lack, and six are in a glass of another composition.", "known_errors": "Cells scatter by a median 0.14 eV, and in 10 trials another seed's first search moved the stablest energy by a mean of 0.15 eV (each about 6% of a typical one), and at worst by 0.65 eV. In cells four times as large, 9 energies at charge +1 moved by a mean of 0.02 eV (about 1%), 16 at +2 by 0.10 eV (2%), and 10 at higher charges by 0.25 eV (5%), and at worst by 0.53 eV. About a tenth of charged sites have a potential that is centred away from the guest, and can be further off. VASP's r²SCAN, at the same structures, differed from 21 energies of solution by a mean of 0.04 eV (1.5%). A search twice as hard found a site over 0.1 eV lower for 16 of 81 charges, and ended that much higher for 3. Real films have rarer and deeper sites, and other defects, than a few small cells do, and their density may differ.", "film_alone": {"atoms_in_a_cell": {"Al": 30, "Mg": 15, "O": 60}, "density_g_per_cm3": 3.11, "r²SCAN_permittivity_at_Γ_as_a_median_of_three_cells": {"static": 8.49, "optical": 2.79}, "gap_at_Γ_eV": {"r²SCAN": 4.29, "r²SCAN+rVV10": 4.22, "PBEsol": 3.54, "HSE06": 5.33, "DD-PBE0": 7.17}}, "definitions": "An energy of solution is that of moving one atom from its own crystal (hcp Sc, relaxed in each semilocal method on a dense mesh), or from the vacuum, to the lowest site found in a cell. Any electrons go to or from the middle of that method's gap. A real contact sets another Fermi level, and each eV higher adds the charge × 1 eV, so a negative energy needn't mean that the metal dissolves. A charge is the whole cell's, and needn't be the guest's oxidation state. Its images are corrected by Kumagai and Oba's scheme. Charges from 0 to +3 were tried. A learned potential relaxed over 100 starts in a cell, in its voids and its bonds, and at each charge r²SCAN relaxed the lowest few and some others. In cell 1 r²SCAN also started from low sites found there for Fe, Rh and Ga. In cell 2 r²SCAN also started from low sites found there for Sb, W and Ta. The guest replaces no atom, so a slow reaction with the film could end lower. A charge has values only if r²SCAN leaves no loose electron, hole or spin in the film in at least half of the cells, though the film's own bonds may take up or give a pair of electrons. A level under 0 or over the gap lies in a band. Two of the film's atoms count as bonded up to 0.33 Å over their covalent radii's sum, unless both are Si, Ge, B or P and they share two or more N, O or C neighbours. A bond is listed as broken or made only if their distance also changes by over 0.5 Å, and a metal's contacts with metals, Si or Ge aren't listed.", "stablest_charge_at_mid-gap": {"r²SCAN": "+3", "r²SCAN+rVV10": "+3", "PBEsol": "+3", "HSE06": "+3", "DD-PBE0": "+3"}, "its_mean_energy_of_solution_eV": {"from_its_crystal": {"r²SCAN": -3.46, "r²SCAN+rVV10": -3.71, "PBEsol": -3.62}, "from_the_free_atom": {"r²SCAN": -7.47, "r²SCAN+rVV10": -7.91, "PBEsol": -8.15, "HSE06": -7.96, "DD-PBE0": -8.57}}, "references'_moments_μB": {"the_free_atom": 1.0, "an_atom_of_its_crystal": {"r²SCAN": 0.7, "r²SCAN+rVV10": 0.7, "PBEsol": 0.0}}, "methods_agree_on": {"the_sign_from_its_crystal": true, "the_sign_from_the_free_atom": true}, "by_charge": {"+3": {"mean_from_its_crystal_eV": {"r²SCAN": -3.46, "r²SCAN+rVV10": -3.71, "PBEsol": -3.62}, "mean_from_the_free_atom_eV": {"r²SCAN": -7.47, "r²SCAN+rVV10": -7.91, "PBEsol": -8.15, "HSE06": -7.96, "DD-PBE0": -8.57}, "r²SCAN_lowest_sites": {"cell 1": {"from_its_crystal_eV": -3.21, "charge_correction_in_that_eV": 1.67, "film's_bonds_changed": {"broken": {"Mg–O": 5}, "made": {"Mg–O": 7}}, "neighbours_Å": "O 1.98, O 2.05, O 2.08, O 2.16, O 2.36, O 2.42", "guest's_Bader_charge_e": 2.09, "cell's_moment_μB": 0, "atoms_within_3.6_Å_of_the_guest_xyz": "O 0.54 -0.45 -1.85; O -1.17 1.68 0.11; O 0.97 -0.09 1.84; O -0.85 -1.63 1.14; O 1.88 1.41 -0.20; O -1.94 -0.73 -1.25; Al -2.46 1.05 -1.08; Al 0.23 1.34 2.56; Mg 2.17 0.68 -2.02; Al 0.54 -1.83 2.38; Al -0.87 -0.23 -2.91; O 2.39 -1.85 -0.48; Mg 1.14 -2.35 -1.83; O -1.42 1.45 -2.52; O -1.55 0.94 2.81; O -3.34 0.44 0.43; O 0.73 2.85 1.75; Al -3.18 -1.33 0.09; Al 1.54 3.14 0.18; Al 3.24 1.07 1.00"}, "cell 2": {"from_its_crystal_eV": -3.71, "charge_correction_in_that_eV": 1.62, "film's_bonds_changed": {"broken": {"Al–O": 3, "Mg–O": 6}, "made": {"Al–O": 2, "Mg–O": 6}}, "neighbours_Å": "O 1.98, O 2.06, O 2.11, O 2.21, O 2.31, O 2.40", "guest's_Bader_charge_e": 2.08, "cell's_moment_μB": 0, "atoms_within_3.6_Å_of_the_guest_xyz": "O -0.64 0.42 -1.82; O -1.95 -0.40 0.55; O 1.51 1.07 1.02; O 2.01 -0.79 -0.45; O 0.25 -2.23 0.52; O -0.93 1.82 1.27; Al 2.04 -1.87 1.06; Al -2.55 1.40 0.57; Mg -0.73 -1.82 2.30; Al -1.01 2.14 -1.99; Mg 0.67 2.90 0.85; Al 3.12 0.53 0.46; O 0.56 -2.24 -2.23; Mg 1.31 0.46 2.90; O 0.36 2.98 -1.17; O -0.64 -0.01 3.22; Mg -1.04 -1.19 -2.91; Al 2.15 -1.48 -2.06; O 1.29 -1.69 2.65; Al 0.29 -3.29 -0.88; O -2.39 2.46 -0.91"}}}}, "charges_with_no_value": {"0": "In r²SCAN an electron lies in the film, away from the guest, in most or all of the cells.", "+1": "In r²SCAN an electron lies in the film, away from the guest, in most or all of the cells.", "+2": "In r²SCAN an electron lies in the film, away from the guest, in most or all of the cells."}, "run_times": ["the guest's starting places, by geometry alone, 2 runs: 4 to 5 s each on 4 vCPUs (AMD EPYC 9755).", "relaxations with a learned potential, and not DFT, 16 runs (106 atoms): 7 to 21 s each on one shared H100.", "relaxations at each charge, in r²SCAN at the searches' cutoff, in our DFT code, 2 runs (106 atoms): 55 to 70 s each on one H100.", "relaxations at each charge, in r²SCAN at the searches' cutoff, in our DFT code, 5 runs (106 atoms): 108 to 387 s each on 4 vCPUs (AMD EPYC 9755).", "relaxations of the film with the guest taken out, in r²SCAN at the searches' cutoff, in our DFT code, 4 runs (105 atoms): 97 to 400 s each on 4 vCPUs (AMD EPYC 9755).", "single points in r²SCAN, with the search for lower states, in our DFT code, 4 runs (105 atoms): 77 to 110 s each on 8 vCPUs (AMD EPYC 9755).", "single points in r²SCAN, then r²SCAN+rVV10, then PBEsol, with the search for lower states, in our DFT code, 6 runs (105 to 106 atoms): 49 to 263 s each on 8 vCPUs (AMD EPYC, AMD EPYC 9755).", "single points in HSE06, then DD-PBE0, with the search for lower states, in our DFT code, 2 runs (105 atoms): 14 to 19 s each on one H200.", "single points in HSE06, then DD-PBE0, with the search for lower states, in our DFT code, 4 runs (106 atoms): 14 to 31 s each on one H100.", "the free atom in r²SCAN, in our DFT code (1 atoms): 70 s on 8 vCPUs (AMD EPYC).", "the free atom in r²SCAN+rVV10, in our DFT code (1 atoms): 98 s on 8 vCPUs (AMD EPYC).", "the free atom in PBEsol, in our DFT code (1 atoms): 54 s on 8 vCPUs (AMD EPYC).", "the free atom in HSE06, in our DFT code (1 atoms): 101 s on 8 vCPUs (AMD EPYC).", "the free atom in DD-PBE0, in our DFT code (1 atoms): 96 s on 8 vCPUs (AMD EPYC).", "the guest's own crystal, relaxed in r²SCAN, in our DFT code (2 atoms): 36 s on 8 vCPUs (AMD EPYC).", "the guest's own crystal, relaxed in r²SCAN+rVV10, in our DFT code (2 atoms): 35 s on 8 vCPUs (AMD EPYC).", "the guest's own crystal, relaxed in PBEsol, in our DFT code (2 atoms): 18 s on 8 vCPUs (AMD EPYC)."]}